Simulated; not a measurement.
{"formula": "Ba2YO3F", "space_group": "P4/nmm", "property": "relaxed structure and formation energy", "method": {"name": "r²SCAN", "program": "dft", "known_error": "On oxides and halides in our tests, it missed measured formation enthalpies by 0.07 eV per atom and volumes by 1% on average. Its competing phases and elements may have used one too. Put on one zero, their energies agreed within 0.13 meV per atom in nine of ten, but about one magnetic run in fifty ended in another state."}, "notes": ["A learned potential took the relaxation's first steps, and DFT finished it. No distortion of lower symmetry was looked for, except any that an order of spins or orbitals brings, so the crystal may be unstable against one.", "The hull is built from a list of measured and predicted phases of these elements, in the same method. Most of those were relaxed by a learned potential and then loosely by DFT, which in a few left the potential's cell as it was.", "In our tests the cohesive energies of 22 transition metals missed by 0.4 eV per atom on average, and a compound carries its elements' errors in proportion.", "A label such as Ba1 counts that element's sites, in the structure's order.", "The formation energy is relative to bcc Ba, hcp Y (ferromagnetic in r²SCAN, unlike the real metal; the moments lower that metal by about 40 meV per Y atom), O₂ molecules and F₂ molecules.", "Our list of phases has no other structure of this formula, so none was compared.", "The gap in r²SCAN is typically 20 to 30% too narrow, by our tests."], "values": {"formation_energy_eV_per_atom": -3.471, "energy_above_hull_meV_per_atom": 7, "cohesive_energy_eV_per_atom": 5.98, "band_gap_eV": 3.88, "gap_is_direct": true, "least_direct_gap_eV": 3.88, "density_g_per_cm3": 5.49, "volume_Å3_per_atom": 18.61, "magnetic_order": "none", "dimensions_of_bonding": 3, "is_polar": false, "nearest_neighbours_Å": {"Y–O": 2.18, "Ba–O": 2.5, "Y–F": 2.53, "Ba–F": 2.66}, "neighbours": {"Ba1": "9 O (1 at 2.50, 4 at 3.10 and 4 at 3.11 Å)", "Ba2": "5 F (1 at 2.66 and 4 at 3.15 Å) and 4 O at 2.70 Å", "Y": "5 O (1 at 2.18 and 4 at 2.21 Å) and 1 F at 2.53 Å [YO₅F octahedron, uneven bonds, angles 82 to 98°]", "O1": "1 Y at 2.18 Å and 5 Ba (1 at 2.50 and 4 at 3.10 Å)", "O2": "2 Y at 2.21 Å (163° apart) and 4 Ba (2 at 2.70 and 2 at 3.11 Å)", "F": "1 Y at 2.53 Å and 5 Ba (1 at 2.66 and 4 at 3.15 Å)"}, "shortest_distances_of_other_pairs_Å": {"Ba–Y": 3.62, "Ba–Ba": 3.8}, "lowest_mixture_of_other_formulas": [{"formula": "BaY2O4", "space_group": "Pnma", "share_of_atoms": 0.5, "formation_energy_eV_per_atom": -3.585, "structure_is_from": "the Materials Project"}, {"formula": "BaO", "space_group": "Fm-3m", "share_of_atoms": 0.286, "formation_energy_eV_per_atom": -2.759, "structure_is_from": "the Materials Project"}, {"formula": "BaF2", "space_group": "Fm-3m", "share_of_atoms": 0.214, "formation_energy_eV_per_atom": -4.183, "structure_is_from": "the Materials Project"}], "energy_above_that_mixture_meV_per_atom": 7}, "structure": {"origin_choice": 2, "cell": {"a": 4.367, "c": 13.661}, "sites": [["Ba", "2c", 0.25, 0.25, 0.1017], ["Ba", "2c", 0.25, 0.25, 0.38], ["Y", "2c", 0.25, 0.25, 0.7595], ["O", "2c", 0.25, 0.25, 0.919], ["O", "4f", 0.75, 0.25, 0.2642], ["F", "2c", 0.25, 0.25, 0.5746]], "relaxed_in": "r²SCAN", "before_relaxation": {"source": "a calculated one, made by putting other elements into a structure from the Materials Project or the Crystallography Open Database and relaxing it with the learned potential PET-OMat", "space_group": "P4/nmm", "origin_choice": 2, "cell": {"a": 4.398, "c": 13.864}, "sites": [["Ba", "2c", 0.25, 0.25, 0.1018], ["Ba", "2c", 0.25, 0.25, 0.3795], ["Y", "2c", 0.25, 0.25, 0.7604], ["O", "2c", 0.25, 0.25, 0.9178], ["O", "4f", 0.75, 0.25, 0.2633], ["F", "2c", 0.25, 0.25, 0.5734]]}}, "notes_on_the_results": {"notes": ["Through its 9 O, Ba1 shares faces with 5 Ba and 4 Y, edges with 4 Ba, and corners with 8 Ba and 1 Y. Through its 4 O and 5 F, Ba2 shares faces with 5 Ba and 4 Y, edges with 4 Ba, and corners with 8 Ba and 1 Y. Through its 5 O and 1 F, Y shares faces with 8 Ba, and corners with 2 Ba and 4 Y (Y–O–Y 163°).", "No moments survive from a start with parallel spins.", "The band gap is direct, at Γ. The valence bands are as high at Z, to within 0.01 eV."]}, "run_times": {"relaxation_and_ground_state": ["The learned potential PET-MAD, first guess at the structure, which DFT may not use (14 atoms): 12 s on 4 vCPUs (Intel Xeon).", "r²SCAN single point, 2 runs (14 atoms): 11 s (32 k-points, spin-polarised) and 18 s (144 k-points) on 4 vCPUs (AMD EPYC).", "r²SCAN relaxation (14 atoms, 32 k-points, 7 steps): 19 s on 4 vCPUs (AMD EPYC).", "r²SCAN single point with band energies, 2 runs (14 atoms, 32 k-points): 10 s (bands at 6 k-points) and 15 s (bands at 42 k-points) on 4 vCPUs (AMD EPYC).", "Together these used 5.7 vCPU-minutes."]}}